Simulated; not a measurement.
{"formula": "MgSe", "space_group": "P6_3mc", "property": "point defect", "of": {"defect": "Se vacancy"}, "method": {"name": "HSE06 supercell at one k-point, with the atoms held where r²SCAN+rVV10 left them after a search in PBEsol, and corrected for its size", "program": "VASP 6.6.1, with our DFT code for the band gap and the permittivities, and pydefect 0.10.1 for the correction", "known_error": "Seven anion vacancies' levels were 0.5 eV from measured ones on average."}, "notes": ["Charges from +2 to −2 were calculated, in a supercell of 48 atoms whose images lie 10.8 Å apart. There, at one mean-value k-point, away from Γ, VASP relaxed 14 defect structures with PBEsol, and then, with r²SCAN+rVV10, the best at each charge that the defect held. A relaxation stops, often at its first step in the second functional, once it is predicted to gain under 4 meV more in the first or 8 meV in the second, and that gain is counted. One that runs out of steps may have up to 50 meV left. The size correction (after Kumagai and Oba) uses a static permittivity of 6.5 to 7.0 by axis.", "Only the nearest neighbours are listed, so longer bonds may be left out.", "The remaining notes are on the crystal's structure and ground state.", "A real form can lie above another if it is made at high pressure or temperature. DFT can also misrank two forms, as r²SCAN puts rutile above anatase, and hcp Co above bcc.", "The gap in r²SCAN+rVV10 is typically 20 to 30% too narrow, by our tests."], "caution": "Some of these results are doubtful; see the notes after them.", "structure": {"cell": {"a": 4.208, "c": 6.791}, "sites": [["Mg", "2b", "1/3", "2/3", 0], ["Se", "2b", "1/3", "2/3", 0.3787]], "relaxed_in": "r²SCAN+rVV10", "starting_structure": "a calculated one from the Materials Project"}, "values": {"host_band_gap_eV": 3.69, "stable_charges": [2, 0], "transition_levels": [{"charges": "+2/0", "above_valence_band_eV": 2.09, "below_conduction_band_eV": 1.59}]}, "ground_state": {"method": "r²SCAN+rVV10", "program": "our DFT code", "energy_above_hull_meV_per_atom": 19, "magnetic_order": "none"}, "notes_on_the_results": {"notes": ["VASP then ran HSE06 on four of the defect's structures and on the perfect cell, with the atoms held. Those are the states that were stable in r²SCAN or might become so, and the hybrid hasn't tested any other charge. The valence-band top is the perfect cell's highest level, moved by r²SCAN's step from its k-point to the true top, and the gap of 3.7 eV is HSE06's by our DFT code.", "As the Fermi level rises through the gap, the defect's charge goes from +2 to 0. (+2/0) lies 2.09 eV above the valence-band top and 1.59 eV below the conduction-band bottom. It takes more than one electron at once (negative U), and there the charge +1 lies 0.10 eV higher. No negative state was found to be stable in the gap (though the crossing (0/−1) lies only 0.13 eV inside the conduction band).", "Counting from the valence-band top, the study from r²SCAN+rVV10's energies, in the same gap, has (+2/0) at 2.00 eV.", "At a charge of +2, one Mg atom nearby moves 1.2 Å away from the site, and then has 4 Se at 2.51 to 2.87 Å, while one other Mg atom moves 0.6 Å away from the site. At a charge of 0, its 4 nearest Mg (at first 2.57 Å away) move about 0.3 Å inwards.", "HSE06 often makes so wide a gap too narrow, by a few tenths of an eV or, in the widest, by over 2 eV, so levels may lie further from one edge or both than is given, and one just inside the true gap may be missed.", "The remaining notes are on the crystal's structure and ground state.", "The crystal lies 19 meV per atom above another structure of this formula, a measured one (COD 9008673) in space group Fm-3m."]}, "run_times": {"this_property": ["Our DFT code, r²SCAN single point, 2 runs (4 atoms): 3 s (144 k-points) and 4 s (486 k-points) on 4 vCPUs (AMD EPYC).", "Our DFT code, r²SCAN single point with band energies, 3 runs (4 atoms): from 2 s (144 k-points, bands at 3 k-points) to 5 s (144 k-points, bands at 64 k-points) on 4 vCPUs (AMD EPYC), summing to 10 s.", "Our DFT code, HSE06 single point with band energies (4 atoms, 75 k-points, bands at 1 k-point): 11 s on 16 vCPUs (Intel Xeon).", "Our DFT code, r²SCAN DFPT Γ-point phonons, permittivity and Born charges with their ground state (4 atoms, 144 k-points, 144-point k-mesh for the field's response in a reduced basis): 48 s on 4 vCPUs (AMD EPYC).", "pydefect, finite-size charge corrections, 17 runs: 2 to 3 s each on 4 vCPUs, summing to 38 s.", "Its runs, timed or not, include those on the perfect crystal, and the semilocal search for the defect's structures."]}}